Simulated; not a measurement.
{"formula": "ZnWN2", "space_group": "P6_3/mmc", "property": "point defect", "of": {"defect": "interstitial H"}, "method": {"name": "HSE06 supercell at one k-point, with the atoms held where r²SCAN left them after a search in PBEsol, and corrected for its size", "program": "VASP 6.6.1, with our DFT code for the band gap and the permittivities, and pydefect 0.10.1 for the correction", "known_error": "Hydrogen's levels were 0.09 eV from measured ones on average in eight semiconductors."}, "notes": ["Charges from +1 to −1 were calculated, in a supercell of 96 atoms whose images lie 10.1 Å apart. There, at one mean-value k-point, away from Γ, VASP relaxed eleven defect structures with PBEsol, and then, with r²SCAN, the best at each charge that the defect held. A relaxation stops, often at its first step in the second functional, once it is predicted to gain under 4 meV more in the first or 8 meV in the second, and that gain is counted. One that runs out of steps may have up to 50 meV left. The size correction (after Kumagai and Oba) uses a static permittivity of 18 to 36 by axis.", "VASP then ran HSE06 on three of the defect's structures and on the perfect cell, with the atoms held. Those are the states that were stable in r²SCAN or might become so, and the hybrid hasn't tested any other charge. The valence-band top is the perfect cell's highest level, moved by r²SCAN's step from its k-point to the true top, and the gap of 1.0 eV is HSE06's by our DFT code. These values leave out spin–orbit coupling, which hardly changes the ground state's gap.", "Only its likeliest places were calculated, so a lower one may have been missed. Only the nearest neighbours are listed, so longer bonds may be left out.", "A shallow level's depth isn't the hybrid's own, since the model takes its mass and permittivity from the study in r²SCAN."], "caution": "Some of these results are doubtful; see the notes after them.", "values": {"host_band_gap_eV": 0.96, "stable_charges": [1, 0], "transition_levels": [{"charges": "+1/0", "above_valence_band_eV": 0.96, "below_conduction_band_eV": 0.0, "kind": "shallow donor"}]}, "structure": {"cell": {"a": 2.904, "c": 10.768}, "sites": [["Zn", "2a", 0, 0, 0], ["W", "2c", "1/3", "2/3", 0.25], ["N", "4f", "1/3", "2/3", 0.6294]], "relaxed_in": "r²SCAN", "starting_structure": "a calculated one from the Open Quantum Materials Database"}, "ground_state": {"method": "r²SCAN", "program": "our DFT code", "energy_above_hull_meV_per_atom": 35, "magnetic_order": "none"}, "notes_on_the_results": {"notes": ["As the Fermi level rises through the gap, the defect's charge goes from +1 to 0. (+1/0) is shallow: no deeper state of its electron was found, and a hydrogen-like model with a calculated band mass of 0.47 free-electron masses binds it by under 0.01 eV. No negative state was found to be stable in the gap (though the crossing (+1/−1) lies only 0.16 eV inside the conduction band).", "Counting from the valence-band top, the study from r²SCAN's energies, in the same gap, has (+1/0) shallow, under 0.01 eV from the conduction-band bottom by a hydrogen-like model.", "At a charge of +1, it has 1 N at 1.03 Å.", "In HSE06 some of the charge is in a band at a charge of 0, so that state is left out.", "These further numbers aren't settled. A state at a charge of 0 isn't counted, since some of the charge is in a band. If it is counted, then by HSE06's own states, at +1, 0 and −1, (+1/0) lies 0.16 eV inside the conduction band. The energy of so spread an electron depends on the cell. At its one k-point, the perfect crystal's lowest empty level lies 0.43 eV above the conduction-band bottom, and the electron gains up to 0.14 eV by exchange with itself.", "The remaining notes are on the crystal's structure and ground state.", "Another structure of this formula, one built by analogy with a form of ZnMoN₂, in space group P6_3mc, lies 24 meV per atom below the crystal.", "In r²SCAN, a gap as narrow as this crystal's is often half the real one, or less."]}, "run_times": {"this_property": ["Our DFT code, r²SCAN single point (8 atoms, 192 k-points): 8 s on 4 vCPUs (Intel Xeon Platinum 8375C).", "Our DFT code, HSE06 single point with band energies (8 atoms, 243 k-points, bands at 2 k-points): 37 s on 16 vCPUs (AMD EPYC).", "Our DFT code, HSE06 single point (8 atoms, 243 k-points): 33 s on 16 vCPUs (Intel Xeon).", "Our DFT code, r²SCAN single point with band energies (8 atoms, 300 k-points, bands at 4 k-points): 6 s on 4 vCPUs (AMD EPYC).", "Our DFT code, r²SCAN DFPT Γ-point phonons, permittivity and Born charges with their ground state (8 atoms, 243 k-points, further k-points of its own for the field's response): 15 s on 16 vCPUs (AMD EPYC).", "pydefect, finite-size charge corrections, 13 runs: 2 to 3 s each on 4 vCPUs (AMD EPYC), summing to 29 s.", "Its runs, timed or not, include those on the perfect crystal, and the semilocal search for the defect's structures."]}}